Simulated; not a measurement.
{"title": "Si₂H₅* → SiH* + SiH₄(g), at two bonded surface atoms (Ge–Si₂H₅ and Ge–H) on otherwise H-covered Ge(110)", "sort": "elimination from an adsorbed fragment", "process": "epitaxy on Ge from the vapour, or its doping, pretreatment or contamination", "equation": "Si₂H₅* → SiH* + SiH₄(g)", "surface": "H-covered Ge(110): unreconstructed. Each dangling bond bears H, except at the reacting site. The site is two bonded surface atoms (Ge and Ge), of which the first bears Si₂H₅ and the second H. In the equation, * marks a group on the surface.", "series": [{"series": "elimination from an adsorbed fragment, as the reaction changes (crystal: Ge; face: (110); cover of the other sites: H; site: two bonded surface atoms)", "what_changes": "the reaction", "here": "Si₂H₅* → SiH* + SiH₄(g), at two bonded surface atoms (Ge–Si₂H₅ and Ge–H)"}, {"series": "elimination from an adsorbed fragment, as the crystal changes (reaction: Si₂H₅* → SiH* + SiH₄(g); face: (110); cover of the other sites: H; site: two bonded surface atoms)", "what_changes": "the crystal", "here": "Ge, at two bonded surface atoms (Ge–Si₂H₅ and Ge–H)"}, {"series": "elimination from an adsorbed fragment, as the face changes (reaction: Si₂H₅* → SiH* + SiH₄(g); crystal: Ge; cover of the other sites: H)", "what_changes": "the face", "here": "(110), at two bonded surface atoms (Ge–Si₂H₅ and Ge–H)"}], "method": {"slab": "The slab has 5 atomic layers, and was built at the bulk's r²SCAN+rVV10 lattice constants. Its lowest layer is held, as is the underside's ending of H. The top's reconstruction and cover were chosen, and weren't tested against others. For this record DFT relaxed all but the 24 held atoms of the slab's 90 (Ge₆₀Si₂H₂₈), in a periodic cell of 12.00 by 11.31 Å at 90° (1.36 nm²) that is 27.5 Å high.", "dft": "Plane-wave PAW DFT in our DFT code, with a cutoff of 510 eV (around which the plane waves fade out), a 2×2 mesh of k-points shifted from Γ by 0.5 and 0.5 of a step, Gaussian smearing of 0.02 eV and a dipole correction. Each gas is one molecule in a box, at the same cutoff. Structures were converged on r²SCAN+rVV10's own forces, to 0.03 eV/Å unless a doubt says otherwise, by our optimiser, in which a learned potential only chooses the next point. Each energy is then a single point with a search for lower electronic states, magnetic ones included. The values in HSE06-D3(BJ), rev-vdW-DF2, RPBE and ωB97M-V are such single points on r²SCAN+rVV10's structures, and not those methods' own minima or saddles. RPBE has no dispersion term, so can put a state that dispersion binds, as it does a large adsorbed molecule, far too high. The values on a finer k-mesh are single points on the same structures. VASP 6.6.1 repeated r²SCAN+rVV10's single points, with its own PAW datasets and a cutoff of 600 eV.", "search": "Paths were searched with the potential PET-MAD (PET-MAD-S 1.6, learned from r²SCAN without spin), with D3(BJ) added. From 1 choice of reacting atoms it relaxed 105 poses with the bonds half made, tried to climb from 12 of them to saddles, and drove the bonds from 10 other starts, and found 13 paths, repeats included. 3 of the lowest paths were then tried in DFT. The record gives one that runs downhill from the gas if there is one, and otherwise the lowest, preferring those without side reactions. Each saddle has a negative curvature in DFT, and was followed down on both sides. A lower path, or another reaction altogether, may exist.", "clusters": "A value “on a cluster” is the slab's in ωB97M-V, plus the named method's less ωB97M-V's on H12Ge2Si2, which is cut from each structure around the reacting atoms, with H on its 6 cut bonds. A gas is its own cluster. Those runs are our DFT code's, all-electron and scalar-relativistic, with the functionals in x2c-TZVPPall with added diffuse functions, and with no counterpoise correction. CCSD(T) is on restricted Hartree–Fock orbitals, with a frozen core and frozen natural orbitals, in x2c-TZVPPall, and MP2 adds the step to x2c-QZVPPall with diffuse functions, without extrapolating. Whatever the cluster leaves out, such as most of a molecule's binding by dispersion, stays the hybrid's. As a test of the cut, the change from r²SCAN+rVV10 to ωB97M-V in the barrier differs by 0.10 eV between cluster and slab, or 5% of that value.", "zero_point_terms": "They are harmonic, from the vibrations of 9 atoms at and around the reacting bonds, with all the others held. Each is for r²SCAN+rVV10's own states, and needn't suit a method whose value is between others.", "warnings": "The optimiser's points go through the program's interface for dynamics, which can warn of a trajectory's energy whenever the search jumps to an unrelated structure. A real change of electronic state at a given structure shows against its single point, and is then listed as a doubt."}, "known_errors": ["This sort of step hasn't been checked against measurements. Where 17 of our saddles' energies from the gas were set against experiments, mostly for small molecules on silicon and metals, r²SCAN+rVV10 was off by 0.38 eV on average (70% of their mean size), and too low in 16. On the same structures the error was 0.30 eV (55%) in rev-vdW-DF2, 0.28 eV (51%) in RPBE.", "In 94 random steps of this kind, a second search with two to four times the tries found a path more than 0.1 eV lower, or one with no barrier, in 6, where barriers averaged 1.0 eV. Six slower ones hadn't ended, and neither search can find a mechanism that wasn't among its routes.", "On our structures, mostly of non-metals, VASP's single points repeated 133 of r²SCAN+rVV10's barriers to 0.008 eV on average (1% of their mean size), and 159 reaction energies to 0.012 eV (1%). A finer k-mesh moved such values by under 0.01 eV on average (under 1%), and by 0.17 eV at most.", "Energies are electronic ones, extrapolated to no smearing, with no zero-point, thermal or entropy terms and no spin–orbit coupling. They hold for this slab and coverage, and the slab's size wasn't varied for this case."], "reacting_bonds": {"site_and_mechanism": "the group's SiH₃ leaves with one of its own H atoms", "bonds_to_form": ["Si85–H89"], "bonds_to_break": ["Si84–Si85", "Si84–H89"]}, "outcome": "One saddle was found on the path. The path's largest rise is from the surface before the step to the products apart.", "values": [{"quantity": "barrier", "definition": "The energy of the saddle less that of the surface before the step.", "eV": {"r²SCAN+rVV10": 1.78, "CCSD(T) on a cluster": 1.95, "HSE06-D3(BJ)": 1.73, "rev-vdW-DF2": 1.53, "RPBE": 1.6, "ωB97M-V": 1.83, "r²SCAN+rVV10 on a finer k-mesh": 1.78, "r²SCAN+rVV10 in VASP": 1.78}, "agreement": "The slab's 4 methods with dispersion span 0.30 eV, or 17% of r²SCAN+rVV10's value.", "zero_point_term_to_add_eV": {"r²SCAN+rVV10": -0.07}}, {"quantity": "reverse barrier", "definition": "The energy of the saddle less that of the path's end.", "eV": {"r²SCAN+rVV10": 0.01, "CCSD(T) on a cluster": -0.02, "HSE06-D3(BJ)": -0.03, "rev-vdW-DF2": 0.07, "RPBE": 0.05, "ωB97M-V": -0.04, "r²SCAN+rVV10 on a finer k-mesh": 0.01, "r²SCAN+rVV10 in VASP": 0.02}, "agreement": "The slab's 4 methods with dispersion disagree on the sign, and span 0.11 eV.", "zero_point_term_to_add_eV": {"r²SCAN+rVV10": 0.01}}, {"quantity": "largest rise", "definition": "Each method's own largest rise from one state to a later one, between the reactants and the products, among the states that it calculated. In r²SCAN+rVV10 it's from the surface before the step to the products apart.", "eV": {"r²SCAN+rVV10": 1.99, "CCSD(T) on a cluster": 2.23, "HSE06-D3(BJ)": 2.08, "rev-vdW-DF2": 1.65, "RPBE": 1.6, "ωB97M-V": 2.17, "r²SCAN+rVV10 on a finer k-mesh": 1.99, "r²SCAN+rVV10 in VASP": 1.98}, "agreement": "The slab's 4 methods with dispersion span 0.52 eV, or 26% of r²SCAN+rVV10's value.", "zero_point_term_to_add_eV": {"r²SCAN+rVV10": -0.11}}, {"quantity": "reaction energy", "definition": "The energy of the products apart less that of the surface before the step. It's negative where the step releases energy. The surface after was relaxed from this path's end, and may not be in its lowest form.", "eV": {"r²SCAN+rVV10": 1.99, "CCSD(T) on a cluster": 2.23, "HSE06-D3(BJ)": 2.08, "rev-vdW-DF2": 1.65, "RPBE": 1.44, "ωB97M-V": 2.17, "r²SCAN+rVV10 on a finer k-mesh": 1.99, "r²SCAN+rVV10 in VASP": 1.98}, "agreement": "The slab's 4 methods with dispersion agree on the sign, and span 0.52 eV, or 26% of r²SCAN+rVV10's value. RPBE, without dispersion, has the same sign as r²SCAN+rVV10.", "zero_point_term_to_add_eV": {"r²SCAN+rVV10": -0.11}}, {"quantity": "reaction energy before anything leaves", "definition": "The energy of the path's end less that of the surface before the step.", "eV": {"r²SCAN+rVV10": 1.77, "CCSD(T) on a cluster": 1.97, "HSE06-D3(BJ)": 1.76, "rev-vdW-DF2": 1.46, "RPBE": 1.55, "ωB97M-V": 1.87, "r²SCAN+rVV10 on a finer k-mesh": 1.77, "r²SCAN+rVV10 in VASP": 1.76}, "agreement": "The slab's 4 methods with dispersion agree on the sign, and span 0.41 eV, or 23% of r²SCAN+rVV10's value. RPBE, without dispersion, has the same sign as r²SCAN+rVV10.", "zero_point_term_to_add_eV": {"r²SCAN+rVV10": -0.07}}, {"quantity": "desorption energy of what leaves", "definition": "The energy of the products apart less that of the path's end. It includes the surface's relaxation afterwards, and no barrier to it was searched for.", "eV": {"r²SCAN+rVV10": 0.22, "CCSD(T) on a cluster": 0.26, "HSE06-D3(BJ)": 0.32, "rev-vdW-DF2": 0.19, "RPBE": -0.11, "ωB97M-V": 0.3, "r²SCAN+rVV10 on a finer k-mesh": 0.22, "r²SCAN+rVV10 in VASP": 0.23}, "agreement": "The slab's 4 methods with dispersion agree on the sign, and span 0.13 eV, or 59% of r²SCAN+rVV10's value. RPBE, without dispersion, has the opposite sign to r²SCAN+rVV10.", "zero_point_term_to_add_eV": {"r²SCAN+rVV10": -0.04}}], "rate_constants": {"about": "log₁₀ of rates in s⁻¹ over one saddle at one site, by harmonic transition-state theory. Each takes its method's energies, and r²SCAN+rVV10's quantum vibrations of the atoms that the zero-point terms cover, with those under 50 cm⁻¹ raised to that. The spread is that of the methods with dispersion. It isn't the whole error, since tunnelling, other paths, anharmonic motion and the other atoms' entropy are left out. None is given where a barrier is too low for the theory, or from a molecule that the method binds by under 3kT. They haven't been checked against measurements, and aren't rates of growth or etching.", "tables": [{"of": "From the surface before the step over the saddle. The products lie above this saddle, so the whole step can be far slower.", "rates": [{"celsius": 300, "log10_per_second": {"r²SCAN+rVV10": -2.0, "CCSD(T) on a cluster": -3.4, "HSE06-D3(BJ)": -1.6, "rev-vdW-DF2": 0.2, "RPBE": -0.4, "ωB97M-V": -2.4}, "spread_in_decades": 3.6}, {"celsius": 400, "log10_per_second": {"r²SCAN+rVV10": 0.3, "CCSD(T) on a cluster": -1.0, "HSE06-D3(BJ)": 0.6, "rev-vdW-DF2": 2.1, "RPBE": 1.6, "ωB97M-V": -0.1}, "spread_in_decades": 3.1}, {"celsius": 500, "log10_per_second": {"r²SCAN+rVV10": 2.0, "CCSD(T) on a cluster": 0.9, "HSE06-D3(BJ)": 2.3, "rev-vdW-DF2": 3.6, "RPBE": 3.1, "ωB97M-V": 1.6}, "spread_in_decades": 2.7}]}, {"of": "Backwards from the path's end over the saddle. The molecule can desorb instead, so this doesn't rank gases by how readily they react.", "rates": [{"celsius": 300, "log10_per_second": {"r²SCAN+rVV10": null, "CCSD(T) on a cluster": null, "HSE06-D3(BJ)": null, "rev-vdW-DF2": 11.4, "RPBE": null, "ωB97M-V": null}}]}]}, "notes": ["Where two minima follow each other on the path, the saddle between them wasn't located. They can differ in conformation or in bonding."], "states": {"about": "All of these are r²SCAN+rVV10's, unless a key names another method. An atom's number is its place in the cell, and a bonded neighbour is any atom within about 1.3 times the sum of the covalent radii, which at a saddle can be a mere contact. Energies count from the surface before the step, with any arriving gas far away. An imaginary wavenumber is from DFT's curvature along a direction that the optimiser's model gave, so its size is a lower limit. Stiff vibrations are the harmonic ones above 1300 cm⁻¹, of the atoms around the reacting bonds alone. Bader's charges are left out where their basins were doubtful, and on a slab with covalent bonds between like atoms, where their signs can mislead. Löwdin's are on another scale, and are too positive by the electrons that their orbitals miss, as their mean shows. A slab's gap and edges are those of the whole thin slab at its k-points, surface states and underside included, so they aren't the material's own. Those points omit Γ, so they can overstate even the slab's gap, and serve only to compare states. Where a molecule has no bound empty level, its LUMO is a state of its box. The dipole is the whole cell's, and is positive where its positive end is on top.", "in_order": [{"state": "the surface before the step", "is": "a minimum", "energy_eV": 0.0, "lengths_Å": {"Si85–H89": 3.18, "Si84–Si85": 2.34, "Si84–H89": 1.49}, "stiff_vibrations_per_cm": [2034, 2185, 2204, 2208, 2214, 2218], "bonded_neighbours_Å": {"Si84": "H89 1.49, H90 1.49, Si85 2.34, Ge8 2.39", "Si85": "H87 1.49, H88 1.49, H86 1.49, Si84 2.34", "H89": "Si84 1.49"}, "loewdin_charges_e": {"Si84": 0.27, "Si85": 0.4, "H89": -0.06, "mean of all atoms": 0.03}, "gap_eV": {"r²SCAN+rVV10": 2.1, "HSE06-D3(BJ)": 2.46}, "band_edges_from_the_vacuum_eV": {"r²SCAN+rVV10": {"highest_filled": -4.96, "lowest_empty": -2.86}, "HSE06-D3(BJ)": {"highest_filled": -5.13, "lowest_empty": -2.67}}, "dipole_e_Å": 0.01}, {"state": "the path's start", "is": "a minimum", "energy_eV": 0.0, "lengths_Å": {"Si85–H89": 3.17, "Si84–Si85": 2.34, "Si84–H89": 1.49}}, {"state": "intermediate 1", "is": "a minimum", "energy_eV": 0.0, "lengths_Å": {"Si85–H89": 3.16, "Si84–Si85": 2.34, "Si84–H89": 1.49}}, {"state": "the saddle", "is": "a saddle", "energy_eV": 1.78, "lengths_Å": {"Si85–H89": 1.52, "Si84–Si85": 2.92, "Si84–H89": 1.97}, "angles_deg": {"Si84–Si85–H89": 38, "Si84–H89–Si85": 113}, "imaginary_wavenumber_per_cm": 59, "stiff_vibrations_per_cm": [1439, 1970, 2098, 2203, 2260, 2274], "bonded_neighbours_Å": {"Si84": "H90 1.51, Ge8 2.47, Si85 2.92", "Si85": "H86 1.48, H87 1.48, H88 1.49, H89 1.52, Si84 2.92", "H89": "Si85 1.52"}, "loewdin_charges_e": {"Si84": 0.1, "Si85": 0.6, "H89": -0.05, "mean of all atoms": 0.03}, "gap_eV": {"r²SCAN+rVV10": 1.73, "HSE06-D3(BJ)": 2.14}, "dipole_e_Å": 0.18}, {"state": "the path's end", "is": "a minimum", "energy_eV": 1.77, "lengths_Å": {"Si85–H89": 1.49, "Si84–Si85": 3.39, "Si84–H89": 2.49}, "stiff_vibrations_per_cm": [2094, 2161, 2223, 2246, 2254], "bonded_neighbours_Å": {"Si84": "H90 1.51, H80 1.76, Ge8 2.48", "Si85": "H86 1.48, H87 1.48, H88 1.48, H89 1.49", "H89": "Si85 1.49"}, "loewdin_charges_e": {"Si84": 0.11, "Si85": 0.55, "H89": -0.09, "mean of all atoms": 0.03}, "gap_eV": {"r²SCAN+rVV10": 1.49, "HSE06-D3(BJ)": 1.88}, "dipole_e_Å": -0.01, "other_bonds_since_the_reactants": "H80–Si84 formed"}, {"state": "the surface after the step", "is": "a minimum", "stiff_vibrations_per_cm": [2078], "bonded_neighbours_Å": {"Si84": "H90 1.51, H80 1.71, Ge8 2.48"}, "loewdin_charges_e": {"Si84": 0.12, "mean of all atoms": 0.03}, "gap_eV": {"r²SCAN+rVV10": 1.39, "HSE06-D3(BJ)": 1.78}, "band_edges_from_the_vacuum_eV": {"r²SCAN+rVV10": {"highest_filled": -5.1, "lowest_empty": -3.71}, "HSE06-D3(BJ)": {"highest_filled": -5.26, "lowest_empty": -3.48}}, "dipole_e_Å": -0.1, "other_bonds_since_the_reactants": "H80–Si84 formed"}, {"state": "the leaving gas", "is": "a molecule of SiH₄", "lengths_Å": {"Si85–H89": 1.48}, "stiff_vibrations_per_cm": [2238, 2243, 2243, 2244], "bonded_neighbours_Å": {"Si85": "H89 1.48, H88 1.48, H87 1.48, H86 1.48", "H89": "Si85 1.48"}, "loewdin_charges_e": {"Si85": 0.56, "H89": -0.08, "mean of all atoms": 0.05}, "homo_lumo_gap_eV": {"r²SCAN+rVV10": 8.81, "HSE06-D3(BJ)": 9.02}}]}, "structures": {"about": "Positions in Å of the reacting groups and the atoms that hold them, with the vacuum along +z. The slab is periodic in its plane, so two bonded atoms may be printed a cell apart. The minima and saddles are r²SCAN+rVV10's.", "the path's start": "Ge8 3.99 5.64 15.24; H80 1.98 9.04 16.45; Si84 3.82 6.64 17.41; Si85 4.83 5.18 18.93; H86 4.60 5.63 20.33; H87 4.27 3.81 18.77; H88 6.29 5.12 18.68; H89 4.45 7.98 17.51; H90 2.38 6.79 17.73", "the saddle": "Ge8 3.90 5.81 15.28; H80 2.16 8.72 16.34; Si84 3.24 7.24 17.19; Si85 4.24 5.38 19.21; H86 3.76 6.23 20.31; H87 3.23 4.40 18.76; H88 5.50 4.68 19.60; H89 4.70 6.22 18.02; H90 4.42 8.17 17.18", "the path's end": "Ge8 3.87 5.87 15.31; H80 2.14 8.60 16.34; Si84 3.12 7.37 17.14; Si85 4.51 5.04 19.18; H86 3.79 5.55 20.37; H87 3.63 4.16 18.38; H88 5.72 4.30 19.60; H89 4.95 6.19 18.33; H90 4.34 8.26 17.16"}, "run_times": ["relaxations with the learned potential PET-MAD and D3(BJ) (90 atoms): 25 s on 8 vCPUs (AMD EPYC).", "search for the step's paths with the learned potential PET-MAD and D3(BJ) (90 atoms): 1,789 s on 16 vCPUs (AMD EPYC).", "r²SCAN+rVV10 relaxation in our DFT code, with the learned potential PET-MAD choosing the steps, 2 runs (85 to 90 atoms): 101 to 127 s each on 16 vCPUs (AMD EPYC, Intel Xeon).", "r²SCAN+rVV10 single point in our DFT code, with a search for lower electronic states, 7 runs (85 to 90 atoms): 170 to 699 s each on 16 vCPUs (AMD EPYC, Intel Xeon).", "r²SCAN+rVV10 search for saddles and their ends in our DFT code, with the learned potential PET-MAD choosing the steps (90 atoms): 5,639 s on 16 vCPUs (AMD EPYC).", "r²SCAN+rVV10 relaxation of a molecule in our DFT code, with the learned potential PET-MAD choosing the steps (5 atoms): 30 s on 8 vCPUs (AMD EPYC).", "r²SCAN+rVV10 single point of a molecule in our DFT code, with a search for lower electronic states, 2 runs (5 atoms): 20 to 42 s each on 8 vCPUs (AMD EPYC, Intel Xeon).", "rev-vdW-DF2 single point of a molecule in our DFT code, with a search for lower electronic states (5 atoms): 22 s on 8 vCPUs (Intel Xeon).", "RPBE single point of a molecule in our DFT code, with a search for lower electronic states (5 atoms): 25 s on 8 vCPUs (Intel Xeon).", "HSE06-D3(BJ) single point of a molecule in our DFT code, with a search for lower electronic states (5 atoms): 23 s on 8 vCPUs (Intel Xeon).", "ωB97M-V single point of a molecule in our DFT code, with a search for lower electronic states (5 atoms): 69 s on 8 vCPUs (Intel Xeon).", "rev-vdW-DF2 single point in our DFT code, with a search for lower electronic states (90 atoms): 123 s on 16 vCPUs (AMD EPYC).", "RPBE single point in our DFT code, with a search for lower electronic states (90 atoms): 113 s on 16 vCPUs (AMD EPYC).", "HSE06-D3(BJ) single point in our DFT code, with a search for lower electronic states (90 atoms): 20 s on one H200.", "ωB97M-V single point in our DFT code, with a search for lower electronic states (90 atoms): 65 s on one H200.", "r²SCAN+rVV10 single point in our DFT code, with a search for lower electronic states (90 atoms): 254 s on 32 vCPUs (Intel Xeon).", "rev-vdW-DF2 single points on 3 structures in our DFT code, with a search for lower electronic states (90 atoms): 374 s on 16 vCPUs (AMD EPYC).", "RPBE single points on 3 structures in our DFT code, with a search for lower electronic states (90 atoms): 358 s on 16 vCPUs (Intel Xeon).", "HSE06-D3(BJ) single points on 3 structures in our DFT code, with a search for lower electronic states (90 atoms): 83 s on one H200.", "ωB97M-V single points on 3 structures in our DFT code, with a search for lower electronic states (90 atoms): 186 s on one H200.", "r²SCAN+rVV10 single points on 3 structures in our DFT code, with a search for lower electronic states (90 atoms): 535 s on 32 vCPUs (AMD EPYC).", "r²SCAN+rVV10 force constants by finite differences in our DFT code, 4 runs (85 to 90 atoms): 560 to 1,172 s each on 16 vCPUs (AMD EPYC, Intel Xeon).", "r²SCAN+rVV10 force constants by finite differences in our DFT code (5 atoms): 106 s on 8 vCPUs (Intel Xeon).", "single points of a molecule or a capped cluster in HSE06-D3(BJ), ωB97M-V, r²SCAN+rVV10, in a triple-zeta basis, in our DFT code, 5 runs (5 to 16 atoms): 4 to 19 s each on 8 vCPUs (AMD EPYC, Intel Xeon).", "CCSD(T) of a molecule or a capped cluster in a triple-zeta basis, with MP2 in a quadruple-zeta one, in our DFT code, 3 runs (16 atoms): 35 to 82 s each on 16 vCPUs (AMD EPYC, Intel Xeon).", "CCSD(T) of a molecule or a capped cluster in a triple-zeta basis, with MP2 in a quadruple-zeta one, in our DFT code, 2 runs (5 to 11 atoms): 4 to 43 s each on 8 vCPUs (AMD EPYC)."]}